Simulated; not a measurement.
{"formula": "CuInSb2Se5", "space_group": "Cmc2_1", "property": "Mössbauer parameters", "of": {"nucleus": "121Sb"}, "method": {"name": "r²SCAN+rVV10", "program": "dft", "known_error": "In our tests its isomer shifts missed 16 measured ones by 0.5 mm/s on average, and its quadrupole couplings missed 83 measured ones of various elements, three of them Sb's, by 10% in the median."}, "notes": ["The parameters are for atoms at rest. Velocities are for the γ ray of 37.13 keV. The coupling is eQVzz, for the ground level's tabulated quadrupole moment Q of −543 mb (Stone, IAEA, INDC(NDS)-0833, 2021). A site's number counts its element's sites in the structure's order.", "The isomer shift is against InSb, from the density at the nucleus by a straight line that is fitted to the measured shifts of 16 sites. In our tests that line put InSb itself at +0.47 mm/s, and not at zero. How well it ranks similar crystals hasn't been tested.", "Spin–orbit coupling is left out, which can move the gradients at and beside In and Sb. In our tests it moved some heavy elements' by next to nothing, and Bi's in Bi₂Se₃ by over half.", "The remaining notes are on the crystal's structure and ground state.", "r²SCAN+rVV10 puts Cu's and Ag's filled d levels too high, so such a compound's gap is typically 0.6 to 1.1 eV too narrow, and can close."], "values": {"sites": {"Sb1": {"isomer_shift_mm_per_s": -5.85, "quadrupole_coupling_mm_per_s": 4.55, "Vzz_1e21_V_per_m2": -10.4, "asymmetry": 0.37, "Vzz_axis": "towards a neighbouring Se"}, "Sb2": {"isomer_shift_mm_per_s": -5.95, "quadrupole_coupling_mm_per_s": 5.21, "Vzz_1e21_V_per_m2": -11.9, "asymmetry": 0.04, "Vzz_axis": "at 30° to its shortest bond (to Se)"}}, "mean_isomer_shift_mm_per_s": -5.9}, "structure": {"cell": {"a": 3.905, "b": 18.358, "c": 12.484}, "sites": [["Cu", "4a", 0, 0.0682, 0], ["In", "4a", 0, 0.2767, 0.4421], ["Sb", "4a", 0, 0.3981, 0.207], ["Sb", "4a", 0, 0.4061, 0.8025], ["Se", "4a", 0, 0.0051, 0.167], ["Se", "4a", 0, 0.1306, 0.4464], ["Se", "4a", 0, 0.189, 0.0748], ["Se", "4a", 0, 0.2082, 0.7778], ["Se", "4a", 0, 0.4622, 0.3993]], "relaxed_in": "r²SCAN+rVV10", "starting_structure": "a calculated one from the Alexandria database"}, "ground_state": {"method": "r²SCAN+rVV10", "program": "dft", "energy_above_hull_meV_per_atom": 62, "magnetic_order": "none"}, "notes_on_the_results": {"notes": ["By Löwdin's projections, Sb1's valence shell holds 1.88 s and 2.50 p electrons, of which the p orbital along the axis of Vzz holds 0.89 electrons, and the two across it 0.81 each on average; Sb2's valence shell holds 1.89 s and 2.48 p electrons, of which the p orbital along the axis of Vzz holds 0.89 electrons, and the two across it 0.80 each on average. These counts move charge from anions to cations, so they compare only between sites with like neighbours, and to about 0.03 electron. In our tests an imbalance of under 0.2 electron followed the gradient poorly. In a few test crystals an s electron was worth about −19 mm/s of shift, and a p electron +1."]}, "run_times": {"this_property": ["r²SCAN+rVV10 single point with electric field gradients (18 atoms, 80 k-points): 24 s on 16 vCPUs (AMD EPYC).", "r²SCAN+rVV10 single point (18 atoms, 80 k-points): 35 s on 16 vCPUs (AMD EPYC).", "Together these used 16 vCPU-minutes."]}}